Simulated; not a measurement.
{"formula": "TlGaNpBr6", "space_group": "P4_2nm", "property": "Bader charges", "method": {"name": "r²SCAN+U (U = 1 eV on Np), with Bader's analysis of the density", "program": "our DFT code", "known_error": "In our tests on over 100 crystals, our DFT code's and VASP's mean charges of an element differed by 0.01 e in the median, and by about 0.3 e at most, in perchlorates, where our DFT code's match a calculation with all the electrons."}, "notes": ["A Bader charge is not an oxidation state: in a salt it's usually smaller, and in an alloy it also counts how the atoms share the space.", "Our own script averages the atoms' charges, and gives any maximum of the density on a bond between two like atoms of a non-metal or metalloid to those atoms.", "The values leave out spin–orbit coupling.", "The remaining notes are on the crystal's structure and ground state.", "The ground state's moments on neptunium are the spins alone, without the orbital moments that spin–orbit coupling brings. The real moments on neptunium, and their order, may be quite different, or they may vanish.", "r²SCAN+U can choose the wrong magnetic order, or give one to a crystal that really has none."], "values": {"mean_charges_e": {"Tl": 0.73, "Ga": 0.72, "Np": 2.17, "Br": -0.6}, "mean_basin_volumes_Å3": {"Tl": 33.5, "Ga": 25.3, "Np": 19.8, "Br": 42.0}}, "structure": {"cell": {"a": 7.299, "c": 13.356}, "sites": [["Tl", "2a", 0, 0, 0], ["Ga", "2a", 0, 0, 0.3342], ["Np", "2a", 0, 0, 0.6616], ["Br", "4c", 0.1792, 0.1792, 0.5037], ["Br", "4c", 0.1932, 0.1932, 0.8067], ["Br", "4c", 0.2332, 0.2332, 0.168]], "relaxed_in": "r²SCAN+U (U = 1 eV on Np)", "starting_structure": "a calculated one from the Alexandria database"}, "ground_state": {"method": "r²SCAN+U", "program": "our DFT code", "energy_above_hull_meV_per_atom": 180, "magnetic_order": "antiferromagnetic"}, "notes_on_the_results": {"notes": ["The basins leave out 7% of the cell, where the density is under 0.001 electrons per bohr³.", "The remaining notes are on the crystal's structure and ground state.", "The spins lie 7.3 Å or more apart and hardly couple, so they would be paramagnetic at all but the lowest temperatures."]}, "run_times": {"this_property": ["Our DFT code, r²SCAN+U single point with Bader charges (36 atoms, 32 k-points, spin-polarised): 2.3 min on 16 vCPUs (Intel Xeon)."]}}